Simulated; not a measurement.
{"series": "Ions by the loss of CO from M(C6H6)(CO)2, in the gas", "what_changes": "the central atom, M", "about": "These values are gathered from the members' own records, and the series may have further members that aren't given here. A pair of members is compared in the methods that have both. The methods disagree on it if two put it in opposite orders, each by more than any stated margin, and it's otherwise too close to tell if one is within that margin. Signs are counted likewise. A percentage is null where the mean size is within the margin. Agreement between methods doesn't show that they're right.", "quantities": [{"quantity": "the threshold at 0 K of dissociative ionisation, in eV", "methods_and_checks": ["A threshold is the least energy that an electron has to bring for the parts at rest, with no barrier or resonance calculated, and a negative one means that the step gives out energy. Single points in PySCF, in a triple-zeta basis with diffuse functions (quadruple zeta for CCSD(T)), on ωB97X-D3(BJ) structures, with a shared spin–orbit shift and, unless the value is vertical, zero-point energy. A member may never have been made. Each ion has the lowest form that any start reached. Other isomers weren't searched for, and may lie lower. The check that follows covers only the members that are marked as within it. On 16 measured thresholds of dissociative ionisation (of halomethanes, three hydrides and three carbonyls), ωB97M-V is off by a mean of 0.25 eV (2.1%), which passes the limit of 3% that was set beforehand, as do its trends."], "members": [{"member": "e⁻ + Cr(C6H6)(CO)2 → Cr(C6H6)(CO)⁺ + CO + 2 e⁻", "note": "The methods disagree on the spin of Cr(C6H6)(CO)2: the singlet is lower in B2GP-PLYP-D3(BJ), by up to 1.10 eV. The relaxed Cr(C6H6)(CO)2 is taken as the triplet in every method. In the reference determinant of B2GP-PLYP-D3(BJ), Cr(C6H6)(CO)2 is a mixture of spins (⟨S²⟩ is 2.70, against 2.00 for a pure triplet), which makes B2GP-PLYP-D3(BJ) less sure.", "ωB97M-V": 6.4, "PBE0-D3(BJ)": 6.79, "r²SCAN-D4": 7.48, "B2GP-PLYP-D3(BJ)": 6.55}, {"member": "e⁻ + Mo(C6H6)(CO)2 → Mo(C6H6)(CO)⁺ + CO + 2 e⁻", "note": "ωB97M-V lies 0.47 eV outside the other functionals' range for this value, so the main value is unsure. In smaller compounds of transition metals where it did so, CCSD(T) usually lay towards the others.", "ωB97M-V": 8.15, "PBE0-D3(BJ)": 8.62, "r²SCAN-D4": 8.84, "B2GP-PLYP-D3(BJ)": 8.8}, {"member": "e⁻ + W(C6H6)(CO)2 → W(C6H6)(CO)⁺ + CO + 2 e⁻", "note": "ωB97M-V lies 0.50 eV outside the other functionals' range for this value, so the main value is unsure. In smaller compounds of transition metals where it did so, CCSD(T) usually lay towards the others.", "ωB97M-V": 8.59, "PBE0-D3(BJ)": 9.09, "r²SCAN-D4": 9.32, "B2GP-PLYP-D3(BJ)": 9.17}], "agreement": {"margin": 0.05, "all methods": {"on_each_member's_sign": {"agree": 3, "disagree": 0}, "on_each_pair's_order": {"agree": 3, "disagree": 0}}, "PBE0-D3(BJ) against ωB97M-V": {"on_each_member's_sign": {"agree": 3, "disagree": 0}, "on_each_pair's_order": {"agree": 3, "disagree": 0}, "mean_difference": 0.453, "mean_absolute_difference_as_percent_of_the_mean_size": 5.9, "mean_absolute_difference_in_changes_between_members_as_percent_of_their_mean_size": 5.0}, "r²SCAN-D4 against ωB97M-V": {"on_each_member's_sign": {"agree": 3, "disagree": 0}, "on_each_pair's_order": {"agree": 3, "disagree": 0}, "mean_difference": 0.833, "mean_absolute_difference_as_percent_of_the_mean_size": 10.8, "mean_absolute_difference_in_changes_between_members_as_percent_of_their_mean_size": 17.8}, "B2GP-PLYP-D3(BJ) against ωB97M-V": {"on_each_member's_sign": {"agree": 3, "disagree": 0}, "on_each_pair's_order": {"agree": 3, "disagree": 0}, "mean_difference": 0.46, "mean_absolute_difference_as_percent_of_the_mean_size": 6.0, "mean_absolute_difference_in_changes_between_members_as_percent_of_their_mean_size": 22.8}}}, {"quantity": "the threshold at 0 K of dissociative attachment, with the electron on what remains, in eV", "methods_and_checks": ["A threshold is the least energy that an electron has to bring for the parts at rest, with no barrier or resonance calculated, and a negative one means that the step gives out energy. Single points in PySCF, in a triple-zeta basis with diffuse functions (quadruple zeta for CCSD(T)), on ωB97X-D3(BJ) structures, with a shared spin–orbit shift and, unless the value is vertical, zero-point energy. A member may never have been made. Each ion has the lowest form that any start reached. Other isomers weren't searched for, and may lie lower. Thresholds of attachment aren't checked against measurements."], "members": [{"member": "e⁻ + Cr(C6H6)(CO)2 → Cr(C6H6)(CO)⁻ + CO", "note": "The methods disagree on the spin of Cr(C6H6)(CO)2: the singlet is lower in B2GP-PLYP-D3(BJ), by up to 1.10 eV. The relaxed Cr(C6H6)(CO)2 is taken as the triplet in every method. The methods disagree on the spin of Cr(C6H6)(CO)⁻: the sextet is lower in B2GP-PLYP-D3(BJ), by up to 0.02 eV. The relaxed Cr(C6H6)(CO)⁻ is taken as the quartet in every method. Its own record has more doubts.", "ωB97M-V": 1.13, "PBE0-D3(BJ)": 1.36, "r²SCAN-D4": 1.56, "B2GP-PLYP-D3(BJ)": 1.51}, {"member": "e⁻ + Mo(C6H6)(CO)2 → Mo(C6H6)(CO)⁻ + CO", "ωB97M-V": 1.27, "PBE0-D3(BJ)": 1.47, "r²SCAN-D4": 1.52, "B2GP-PLYP-D3(BJ)": 1.36}, {"member": "e⁻ + W(C6H6)(CO)2 → W(C6H6)(CO)⁻ + CO", "note": "The methods disagree on the spin of W(C6H6)(CO)⁻: the quartet is lower in ωB97M-V, by up to 0.08 eV. The relaxed W(C6H6)(CO)⁻ is taken as the doublet in every method.", "ωB97M-V": 1.42, "PBE0-D3(BJ)": 1.63, "r²SCAN-D4": 1.64, "B2GP-PLYP-D3(BJ)": 1.51}], "agreement": {"margin": 0.05, "all methods": {"on_each_member's_sign": {"agree": 3, "disagree": 0}, "on_each_pair's_order": {"agree": 1, "disagree": 1, "too_close_to_tell": 1}}, "PBE0-D3(BJ) against ωB97M-V": {"on_each_member's_sign": {"agree": 3, "disagree": 0}, "on_each_pair's_order": {"agree": 3, "disagree": 0}, "mean_difference": 0.213, "mean_absolute_difference_as_percent_of_the_mean_size": 16.8, "mean_absolute_difference_in_changes_between_members_as_percent_of_their_mean_size": 10.3}, "r²SCAN-D4 against ωB97M-V": {"on_each_member's_sign": {"agree": 3, "disagree": 0}, "on_each_pair's_order": {"agree": 2, "disagree": 0, "too_close_to_tell": 1}, "mean_difference": 0.3, "mean_absolute_difference_as_percent_of_the_mean_size": 23.6, "mean_absolute_difference_in_changes_between_members_as_percent_of_their_mean_size": 72.4}, "B2GP-PLYP-D3(BJ) against ωB97M-V": {"on_each_member's_sign": {"agree": 3, "disagree": 0}, "on_each_pair's_order": {"agree": 1, "disagree": 1, "too_close_to_tell": 1}, "mean_difference": 0.187, "mean_absolute_difference_as_percent_of_the_mean_size": 14.7, "mean_absolute_difference_in_changes_between_members_as_percent_of_their_mean_size": 100.0}}}]}